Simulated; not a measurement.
{"formula": "CsV4S8", "space_group": "C2", "property": "magnetic ground state among collinear orders", "method": {"name": "r²SCAN", "program": "dft", "known_error": "On insulators without a U in our tests, it told rightly whether a magnet has a net moment or is an antiferromagnet in 124 of 135, missed measured ordered moments by 0.4 μB on average, and gave an order to 9 of 22 that really have none. Its competing phases and elements may have used any of our builds. Put on one zero, their energies agreed within 0.13 meV per atom in nine of ten, but about one magnetic run in fifty ended in another state."}, "notes": ["The moments are spins alone, and a site's is that within a sphere whose radius is about 0.4 of its atom's shortest bond.", "A label such as V1 counts that element's sites, in the structure's order."], "caution": "Some of these results are doubtful; see the notes after them.", "values": {"magnetic_order": "ferromagnetic", "kind_of_order_is_decided_in_this_method": false, "net_moment_μB_per_formula_unit": 5.0, "magnetisation_T": 0.17, "site_moments_μB": {"V1": 1.32, "V2": 1.34, "V3": 1.09, "S4": -0.1, "S2": -0.07, "S1": -0.09, "S3": -0.1}, "list_of_orders_from_another_structure_or_filling": [{"order": "spins opposed in none of the V–V pairs at 3.29 Å, none at 6.59 Å and all at 9.01 Å", "energy_meV_per_magnetic_atom": -7.2}, {"order": "spins opposed in half of the V–V pairs at 3.29 Å, none at 6.59 Å and all at 9.01 Å", "energy_meV_per_magnetic_atom": 0}, {"order": "spins opposed in half of the V–V pairs at 3.29 Å, none at 6.59 Å and none at 9.01 Å", "energy_meV_per_magnetic_atom": 0.2}, {"order": "spins opposed in half of the V–V pairs at 3.29 Å, none at 6.59 Å and 1/3 at 9.01 Å", "energy_meV_per_magnetic_atom": 6.6}]}, "structure": {"cell": {"a": 11.599, "b": 6.67, "c": 9.542, "beta": 114.41}, "sites": [["Cs", "2a", 0, 0, 0], ["V", "2b", 0, 0.4563, 0.5], ["V", "2b", 0, 0.9139, 0.5], ["V", "4c", 0.2373, 0.6893, 0.5129], ["S", "4c", 0.0255, 0.6836, 0.3288], ["S", "4c", 0.0374, 0.1851, 0.3545], ["S", "4c", 0.2198, 0.4241, 0.6586], ["S", "4c", 0.2208, 0.9351, 0.6638]], "relaxed_in": "r²SCAN", "starting_structure": "a calculated one from the Alexandria database"}, "ground_state": {"method": "r²SCAN", "program": "dft", "energy_above_hull_meV_per_atom": 0}, "notes_on_the_results": {"notes": ["By their coarse meshes of k-points, the list's energies can be several meV off.", "The runs in the list of orders had another structure, spin state or filling of the orbitals than the ground state, so their energies don't measure the coupling of its spins.", "The crystal's relaxation began in space group R-3m with 13 atoms in the primitive cell, and didn't keep that symmetry.", "The magnetic order is undecided, since an order that lay near or below parallel spins in rougher runs has no final run on this structure. The values are for the lowest that has one.", "This is the lowest state found from nine collinear starts. The list's distances and energies, per V, are from rougher runs with fewer k-points, on the structure to which parallel spins first relaxed. With the two compared states relaxed and with the full k-points, the best other state (spins opposed in half of the pairs at 3.29 Å, 2/3 at 6.59 Å and 2/3 at 9.01 Å) lies 37 meV per V higher. The list leaves out further states.", "Parallel spins end 93 meV per V lower from a later start than from their first one, which may come from another structure, other moments or another filling of the orbitals.", "Another order, which lay 7.2 meV per V below parallel spins in the rougher runs, has no final run on this state's structure. So their lead may be smaller.", "Calculated moments can open a gap as narrow as this crystal's in one that is really a metal, as r²SCAN's do in TaSe₂, though a real gap may also be wider."]}}